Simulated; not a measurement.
{"formula": "Mn3Al5", "space_group": "I4/mmm", "property": "optical response and colour of a metal", "method": {"name": "r²SCAN", "program": "dft", "known_error": "In our tests on 21 metals, its reflectance near 633 nm missed the measured one by 4 percentage points in the median, but by 19 to 28 in copper, TiN and AuAl₂, and in an earlier test by 38 in VN."}, "notes": ["The spectrum is that of independent particles, without local fields or spin–orbit coupling. The free electrons' damping isn't calculated, but taken as 0.1 eV. The transitions between bands are smeared by 0.1 eV, and their lifetimes, which would smooth peaks and dips, are left out.", "A reflectance is a flat surface's at normal incidence, and the colour is that of its mirror reflection in daylight. They and ε are means over polarisations. The film is free-standing and has that mean ε, and the sunlight is AM1.5G. The sphere is far smaller than the wavelength, and a value for a range is a mean over photon energy.", "These are the figures of the magnetic order that is given, and can change much with that order. The plasma energy and colour can be far off if the moments are false.", "The lowest plasmon is taken as the first energy at which ε₁ rises through zero with an ε₂ under 2, or under 5 if that zero is sharp. The strongest peak of energy loss can lie far higher. Over 8 eV ε₁ often grazes zero, so the plasmon can be many eV wide, and another zero could have counted. Its energy hasn't been tested against measurement.", "The remaining notes are on the crystal's structure and ground state.", "A non-collinear magnetic order, of which none was calculated, may be lower.", "r²SCAN can give a metal moments that are too large, or that the real one lacks, and can choose the wrong order.", "r²SCAN's large moments on Mn made several metals' volumes over 5% too large in our tests."], "caution": "The crystal's structure or ground state is in some doubt; see the notes after the results.", "values": {"unscreened_plasma_energy_of_free_electrons_eV": 3.6, "least_unscreened_plasma_energy_over_polarisations_eV": 3.47, "polarisation_of_plasmon_and_onset": "none, as they are those of the mean ε", "lowest_plasmon_eV": 17.42, "interband_onset_eV": null, "reflectance_percent": {"450 nm": 54, "550 nm": 57, "633 nm": 57, "650 nm": 57}, "permittivity_at_633_nm": {"ε1": 2.7, "ε2": 28}, "interband_ε2": {"0.5 eV": 45, "0.75 eV": 41, "1 eV": 40, "1.25 eV": 37, "1.5 eV": 28, "2 eV": 28, "3 eV": 17, "5 eV": 10}, "colour_CIELAB": {"L*": 80, "a*": -1, "b*": 3, "C*": 3}, "sunlight_absorbed_by_an_opaque_piece_percent": 42, "daylight_through_a_10_nm_film_percent": 18, "width_of_hyperbolic_range_eV": 0.0, "absorption_of_a_small_sphere_in_water_um2_per_um3": {"400 to 700 nm": 12, "700 to 1350 nm": 4.3}, "mean_interband_ε2_from_800_to_2500_nm": 38}, "structure": {"cell": {"a": 3.879, "c": 14.979}, "sites": [["Mn", "2a", 0, 0, 0], ["Mn", "4e", 0, 0, 0.2495], ["Al", "2b", 0, 0, 0.5], ["Al", "8g", 0, 0.5, 0.1312]], "relaxed_in": "r²SCAN", "starting_structure": "a calculated one from the Alexandria database"}, "ground_state": {"method": "r²SCAN", "program": "dft", "energy_above_hull_meV_per_atom": 0, "magnetic_order": "ferrimagnetic"}, "notes_on_the_results": {"notes": ["The free electrons' plasma energy is 3.60 eV (3.7 across c and 3.5 along c). The mean ε₁ first rises through zero at 0.61 eV, but with an ε₂ of 47 that is too damped to count as a plasmon. The lowest zero that is sharp, or has little loss, is the plasmon at 17.42 eV.", "The mean ε₂ of the transitions between bands is already over 1 at 0.3 eV, the lowest energy that is looked at, so no onset is given. A clear window, in which it stays under 1 just above the plasmon, is looked for only where the plasmon lies under 5 eV.", "At 633 nm, depending on the polarisation, it reflects 54% across c and 63% along c, a contrast of 9 points.", "The absorption of a small sphere of it in water has no strong, clear peak between 0.5 and 5 eV, but rises to 51 μm² per μm³ by 5 eV. The sphere's plasmon needs ε₁ near −3.5 and a small ε₂.", "From 1.98 eV to 2.54 eV, ε₁ is negative for one polarisation and positive for another, and that is the widest of several such stretches. But to count as hyperbolic it has to be larger in size than ε₂ in both, and no such range is 0.05 eV wide. Within that stretch it comes nearest at 2.28 eV, where ε is 4.2 + 22i across c and −10 + 24i along c.", "The remaining notes are on the crystal's structure and ground state.", "Against the structure on which the magnetic orders were first compared, the lowest one's relaxation strains the crystal by up to 2.1% and shifts atoms by up to 0.06 Å."]}, "run_times": {"this_property": ["r²SCAN single point with independent-particle optics (8 atoms, 800 k-points, 51 empty bands, spin-polarised): 34 min on 4 vCPUs (Intel Xeon)."]}}